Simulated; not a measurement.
{"formula": "C13H9MnNO5", "space_group": "Imma", "property": "surface energy and band edges", "of": {"face": "(1 1 2)", "terminations": ["H (out of CH), with H at 0.64 Å, C (out of CH) at 0.89 Å, C at 1.25 Å, H (out of ONH) at 1.48 Å, C (out of 5 C) at 1.71 Å, COH (out of MnC6O2H2) at 2.36 Å, H (out of OH) at 2.75 Å, 2 C (out of 5 C) at 2.91 Å, N (out of ONH) at 3.16 Å, CO (out of COH) at 3.32 Å, CH2 (out of CH3) at 3.62 Å, H (out of CH) at 3.80 Å, C at 3.92 Å, MnO2 at 4.24 Å, H at 4.44 Å, C at 4.57 Å, C (out of CH) at 4.69 Å and CH3 at 4.88 Å beneath it as cut", "H (out of CH), with H at 0.64 Å, C (out of CH) at 0.89 Å, H (out of CH3) at 1.10 Å, C at 1.25 Å, H (out of COH) at 1.33 Å, OH (out of ONH) at 1.51 Å, 3 C (out of 5 C) at 1.71 Å, O (out of OH) at 1.95 Å, MnC5OH (out of MnC6O2H2) at 2.35 Å, OH at 2.74 Å, 4 C (out of 5 C) at 2.95 Å, ON (out of ONH) at 3.15 Å, COH at 3.33 Å, CH3 at 3.61 Å, H (out of CH) at 3.80 Å, C at 3.92 Å, MnO2 at 4.24 Å, H at 4.44 Å, C at 4.57 Å, C (out of CH) at 4.69 Å and CH3 at 4.88 Å beneath it as cut"]}, "method": {"name": "r²SCAN+rVV10 on a slab", "program": "dft"}, "notes": ["The cut isn't flat, but goes round some atoms.", "The cut breaks 2.9 Mn–O (2.13 Å) bonds per nm², for the two new faces together.", "The slab's two sides differ, so its energy and stress are their means, and any pair of numbers is in the order of the terminations.", "The slab is bare and stoichiometric. A learned potential (PET-OMat) chose its cut and starting positions, from which r²SCAN+rVV10 relaxed it, with its middle held.", "The remaining notes are on the crystal's structure and ground state.", "Without a U, the gap in r²SCAN+rVV10 of a compound with moments on an open d shell can be several times too narrow.", "r²SCAN+rVV10 can choose the wrong magnetic order, or give one to a crystal that really has none."], "caution": "Some of these results are doubtful; see the notes after them.", "structure": {"cell": {"a": 7.184, "b": 19.56, "c": 9.202}, "sites": [["N", "4e", 0, 0.25, 0.5176], ["H", "4e", 0, 0.25, 0.9331], ["H", "8h", 0, 0.1455, 0.5191], ["H", "8h", 0, 0.14, 0.7937], ["H", "16j", 0.2033, 0.0605, 0.455], ["Mn", "4c", 0.25, 0.25, 0.25], ["C", "4e", 0, 0.25, 0.8157], ["C", "8h", 0, 0.0678, 0.0483], ["C", "8h", 0, 0.1413, 0.0957], ["C", "8h", 0, 0.1897, 0.5889], ["C", "8h", 0, 0.1889, 0.7385], ["C", "16j", 0.1677, 0.0335, 0.0242], ["O", "4e", 0, 0.25, 0.3736], ["O", "16j", 0.156, 0.1699, 0.1118]], "relaxed_in": "r²SCAN+rVV10", "starting_structure": "a measured one from the Crystallography Open Database", "slab": {"atoms": 290, "thickness_A": 19.0, "surface_cell": {"a": 11.39, "b": 15.26, "gamma": 101.9}}}, "values": {"mean_surface_energy_J_per_m2": null, "ionisation_energy_eV": null, "electron_affinity_eV": null}, "ground_state": {"method": "r²SCAN+rVV10", "program": "dft", "energy_above_hull_meV_per_atom": 252, "magnetic_order": "antiferromagnetic"}, "notes_on_the_results": {"notes": ["More than 3.5 Å below the face, neighbouring atoms move 0.7 Å against each other as the slab relaxes, so it may no longer be a piece of this crystal. So its figures are unreliable, and none is given as a value."], "on_the_method": {"known_error": "None applies, since it gives no value."}}, "run_times": {"this_property": ["The learned potential PET-OMat, first guess at the structure, which DFT may not use (58 atoms): 18 s on 4 vCPUs (AMD EPYC).", "The learned potential PET-OMat, screening and relaxations of candidate slabs, 10 runs: from 9 s (at most 96 atoms) to 15 min (at most 200 atoms, 11 faces) on 16 vCPUs (AMD EPYC), summing to 56 min.", "r²SCAN+rVV10 single point, 23 runs (spin-polarised): from 15 s (58 atoms, 20 k-points) to 10 min (290 atoms, 6 k-points, cell with vacuum) on 16 vCPUs (AMD EPYC), summing to 76 min.", "r²SCAN+rVV10 single point, 4 runs (spin-polarised, cell with vacuum): from 8.1 min (290 atoms, 18 k-points) to 29 min (174 atoms, 64 k-points) on 32 vCPUs, summing to 66 min.", "r²SCAN+rVV10 relaxation in a fixed cell, 6 runs (spin-polarised, cell with vacuum): from 2.5 min (116 atoms, 4 k-points, 10 steps) to 20 min (174 atoms, 4 k-points, 23 steps) on 16 vCPUs (AMD EPYC), summing to 71 min.", "r²SCAN+rVV10 relaxation in a fixed cell (290 atoms, 8 k-points, spin-polarised, cell with vacuum, 21 steps): 17 min on 32 vCPUs (AMD EPYC).", "r²SCAN+rVV10 single point with band energies, 3 runs (spin-polarised): from 15 s (58 atoms, 16 k-points, bands at 1 k-point) to 19 min (290 atoms, 6 k-points, bands at 14 k-points, cell with vacuum) on 16 vCPUs (AMD EPYC), summing to 23 min.", "r²SCAN+rVV10 single point with band energies (290 atoms, 18 k-points, bands at 9 k-points, spin-polarised, cell with vacuum): 11 min on 32 vCPUs (AMD EPYC).", "HSE06 single point with band energies (58 atoms, 16 k-points, bands at 2 k-points, spin-polarised): 54 s on 32 vCPUs (AMD EPYC).", "HSE06 single point (116 atoms, 4 k-points, spin-polarised, cell with vacuum): 4.1 min on 16 vCPUs (AMD EPYC).", "HSE06 single point (174 atoms, 6 k-points, spin-polarised, cell with vacuum): 23 min on 32 vCPUs (Intel Xeon).", "Together these used 124 vCPU-hours.", "These runs were for 7 cuts of its faces together."]}}